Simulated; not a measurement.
{"series": "Capture at the (+3/+2) level of Si_Zn in wurtzite ZnO, alone and with a neighbouring defect", "what_changes": "the neighbour", "about": "These values are gathered from the members' own records, and the series may have further members that aren't given here. A pair of members is compared in the methods that have both. The methods disagree on it if two put it in opposite orders, each by more than any stated margin, and it's otherwise too close to tell if one is within that margin. Signs are counted likewise. A percentage is null where the mean size is within the margin. Agreement between methods doesn't show that they're right.", "quantities": [{"quantity": "the level above the valence band, in eV", "methods_and_checks": ["DFT, in supercells of 120 to 224 sites, with the screened hybrid HSE06, r²SCAN with 1/ε∞ of exact exchange (DD-r²SCAN), the middle-range hybrid HISS and plain r²SCAN. Each has its own band edges and its own curves, along the line between the two charges' minima. A small v is a vacancy. HSE06's levels passed their lab check, missing 55 measured ones, mostly in Si, Ge and GaN, by 0.13 eV on average (10% of the gap), while HISS's and r²SCAN's failed it. HSE06's differences within a host missed by 0.14 eV, nearly their own mean size, its only three in oxides were about 0.4 eV too shallow, and no gate oxide or silicon nitride was checked."], "members": [{"member": "Si_Zn–v_O", "note": "+3 is never the stable charge. Its own record has further notes.", "HSE06": 1.21, "DD-r²SCAN": 1.74, "HISS": 1.85, "r²SCAN": 0.23}, {"member": "Si_Zn–Sn_Zn", "note": "+3 is never the stable charge. Its own record has further notes.", "HSE06": 1.3, "DD-r²SCAN": 1.76, "HISS": 1.85, "r²SCAN": 0.42}], "agreement": {"margin": 0.03, "all methods": {"on_each_member's_sign": {"agree": 2, "disagree": 0}, "on_each_pair's_order": {"agree": 0, "disagree": 0, "too_close_to_tell": 1}}, "DD-r²SCAN against HSE06": {"on_each_member's_sign": {"agree": 2, "disagree": 0}, "on_each_pair's_order": {"agree": 0, "disagree": 0, "too_close_to_tell": 1}, "mean_difference": 0.495, "mean_absolute_difference_as_percent_of_the_mean_size": 39.4, "mean_absolute_difference_in_changes_between_members_as_percent_of_their_mean_size": 77.8}, "HISS against HSE06": {"on_each_member's_sign": {"agree": 2, "disagree": 0}, "on_each_pair's_order": {"agree": 0, "disagree": 0, "too_close_to_tell": 1}, "mean_difference": 0.595, "mean_absolute_difference_as_percent_of_the_mean_size": 47.4, "mean_absolute_difference_in_changes_between_members_as_percent_of_their_mean_size": 100.0}, "r²SCAN against HSE06": {"on_each_member's_sign": {"agree": 2, "disagree": 0}, "on_each_pair's_order": {"agree": 1, "disagree": 0}, "mean_difference": -0.93, "mean_absolute_difference_as_percent_of_the_mean_size": 74.1, "mean_absolute_difference_in_changes_between_members_as_percent_of_their_mean_size": 111.1}}}, {"quantity": "the mean of the two charges' relaxation energies, in eV", "methods_and_checks": ["DFT, in supercells of 120 to 224 sites, with the screened hybrid HSE06, r²SCAN with 1/ε∞ of exact exchange (DD-r²SCAN), the middle-range hybrid HISS and plain r²SCAN. Each has its own band edges and its own curves, along the line between the two charges' minima. A small v is a vacancy. These missed their lab check: 20 in HSE06, mostly in GaN, were too large by 0.17 eV on average (53% of their mean), as an offset and not a factor, though changes within a host were good to 28%."], "members": [{"member": "Si_Zn–v_O", "note": "+3 is never the stable charge. Its own record has further notes.", "HSE06": 0.98, "DD-r²SCAN": 1.06, "HISS": 1.15, "r²SCAN": 0.81}, {"member": "Si_Zn–Sn_Zn", "note": "+3 is never the stable charge. Its own record has further notes.", "HSE06": 0.83, "DD-r²SCAN": 0.91, "HISS": 1.03, "r²SCAN": 0.65}], "agreement": {"margin": 0.03, "all methods": {"on_each_member's_sign": {"agree": 2, "disagree": 0}, "on_each_pair's_order": {"agree": 1, "disagree": 0}}, "DD-r²SCAN against HSE06": {"on_each_member's_sign": {"agree": 2, "disagree": 0}, "on_each_pair's_order": {"agree": 1, "disagree": 0}, "mean_difference": 0.08, "mean_absolute_difference_as_percent_of_the_mean_size": 8.8, "mean_absolute_difference_in_changes_between_members_as_percent_of_their_mean_size": 0.0}, "HISS against HSE06": {"on_each_member's_sign": {"agree": 2, "disagree": 0}, "on_each_pair's_order": {"agree": 1, "disagree": 0}, "mean_difference": 0.185, "mean_absolute_difference_as_percent_of_the_mean_size": 20.4, "mean_absolute_difference_in_changes_between_members_as_percent_of_their_mean_size": 20.0}, "r²SCAN against HSE06": {"on_each_member's_sign": {"agree": 2, "disagree": 0}, "on_each_pair's_order": {"agree": 1, "disagree": 0}, "mean_difference": -0.175, "mean_absolute_difference_as_percent_of_the_mean_size": 19.3, "mean_absolute_difference_in_changes_between_members_as_percent_of_their_mean_size": 6.7}}}, {"quantity": "the classical barrier to capturing an electron, in eV, where the level is in the gap and the curves give one under 2.5", "methods_and_checks": ["DFT, in supercells of 120 to 224 sites, with the screened hybrid HSE06, r²SCAN with 1/ε∞ of exact exchange (DD-r²SCAN), the middle-range hybrid HISS and plain r²SCAN. Each has its own band edges and its own curves, along the line between the two charges' minima. A small v is a vacancy. These missed their lab check: half of 16 in HSE06 were 0.12 to 2.3 eV where the measured activation energy is under 0.09, so a high one doesn't show that the real capture is slow."], "members": [{"member": "Si_Zn–v_O", "note": "+3 is never the stable charge. Its own record has further notes. HSE06's, DD-r²SCAN's, HISS's and r²SCAN's rest on an extended curve.", "HSE06": 0.07, "r²SCAN": 0.02}, {"member": "Si_Zn–Sn_Zn", "note": "+3 is never the stable charge. Its own record has further notes. HSE06's, HISS's and r²SCAN's rest on an extended curve.", "r²SCAN": 0.07}]}, {"quantity": "the classical barrier to capturing a hole, in eV, where the level is in the gap and the curves give one under 2.5", "methods_and_checks": ["DFT, in supercells of 120 to 224 sites, with the screened hybrid HSE06, r²SCAN with 1/ε∞ of exact exchange (DD-r²SCAN), the middle-range hybrid HISS and plain r²SCAN. Each has its own band edges and its own curves, along the line between the two charges' minima. A small v is a vacancy. These missed their lab check: half of 16 in HSE06 were 0.12 to 2.3 eV where the measured activation energy is under 0.09, so a high one doesn't show that the real capture is slow."], "members": [{"member": "Si_Zn–v_O", "note": "+3 is never the stable charge. Its own record has further notes.", "HSE06": 0.01}, {"member": "Si_Zn–Sn_Zn", "note": "+3 is never the stable charge. Its own record has further notes.", "HSE06": 0.04, "r²SCAN": 0.04}]}]}